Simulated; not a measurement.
{"formula": "C5H8N6O", "space_group": "P-1", "property": "refractive index and optical absorption", "method": {"name": "r²SCAN+rVV10 by independent particles, moved to HSE06's gap, without excitons, local fields, phonons or spin–orbit coupling", "program": "dft", "known_error": "In our tests on three crystals of molecules or rare-gas atoms the refractive index was 6 to 9% too high, partly because their relaxed cells are denser than the measured ones."}, "notes": ["Local fields, which are strong in a molecule or a molecular ion, would lower the index most along its bonds, and can halve the birefringence, though they hardly changed a carbonate's.", "The onsets rest on HSE06's gap, which is too narrow in such crystals, and leave out excitons, which lower a real edge and so take back much of that error, or reverse it. In our two tests, that gap lay 0.3 and 0.4 eV above the measured edge of absorption.", "Coordinates of k are in the reciprocal axes of the conventional cell.", "The remaining notes are on the crystal's structure and ground state.", "In a crystal of molecules, the gap in r²SCAN+rVV10 was typically 35 to 45% narrower than by G₀W₀ in our tests."], "caution": "The crystal's structure or ground state is in some doubt; see the notes after the results.", "values": {"refractive_index_at_long_wavelengths": 1.81, "electronic_permittivity": 3.26, "refractive_index_at_589_nm": 1.86, "refractive_index_at_589_nm_by_polarisation": {"at 20° from b": 1.51, "at 44° from a": 1.99, "at 26° from c": 2.03}, "birefringence_at_long_wavelengths": 0.462, "birefringence_at_589_nm": 0.528, "abbe_number": 20, "onset_of_direct_absorption_at_1_per_μm_eV": 4.23, "onset_above_band_gap_eV": 0.07, "onset_of_direct_absorption_at_10_per_μm_eV": 4.31, "direct_absorption_at_589_nm_per_μm": 0, "efficiency_of_an_ideal_solar_cell_0.5_μm_thick_by_direct_absorption_percent": 0.0}, "structure": {"cell": {"a": 7.133, "b": 6.807, "c": 7.424, "alpha": 98.71, "beta": 96.86, "gamma": 104.2}, "sites": [["C", "2i", 0.0187, 0.243, 0.4542], ["C", "2i", 0.0906, 0.7545, 0.3997], ["C", "2i", 0.1373, 0.2036, 0.2051], ["C", "2i", 0.1878, 0.4655, 0.7899], ["C", "2i", 0.2142, 0.3554, 0.4961], ["H", "2i", 0.156, 0.1595, 0.0638], ["H", "2i", 0.1718, 0.5967, 0.0498], ["H", "2i", 0.2664, 1.0143, 0.8024], ["H", "2i", 0.3436, 0.9469, 0.5474], ["H", "2i", 0.3524, 0.8683, 0.3138], ["H", "2i", 0.3938, 0.6857, 0.9771], ["H", "2i", 0.3798, 0.2301, 0.772], ["H", "2i", 0.4309, 0.3936, 0.3185], ["O", "2i", 0.401, 0.1051, 0.8087], ["N", "2i", 0.0024, 0.6413, 0.2338], ["N", "2i", 0.027, 0.852, 0.7295], ["N", "2i", 0.267, 0.5735, 0.9612], ["N", "2i", 0.2794, 0.8589, 0.4224], ["N", "2i", 0.288, 0.3283, 0.3356], ["N", "2i", 0.3081, 0.4665, 0.6619]], "relaxed_in": "r²SCAN+rVV10", "starting_structure": "a measured one from the Crystallography Open Database"}, "ground_state": {"method": "r²SCAN+rVV10", "program": "dft", "energy_above_hull_meV_per_atom": 79, "magnetic_order": "none"}, "notes_on_the_results": {"notes": ["Every transition is moved up by 0.77 eV, which makes the least direct gap 4.23 eV, as in HSE06. The band gap in HSE06 is 4.16 eV, and without phonons nothing is absorbed between the two.", "The transition across r²SCAN+rVV10's least direct gap, at a point near k = (0.03, 0.07, 0.36), is weak: its Kane energy 2|p|²/m is 0.16 eV, as a mean over polarisations. The first transition at that point whose mean Kane energy is 1 eV or more lies 0.57 eV higher. But absorption is strong just above that gap, so the transition across the least direct gap doesn't describe the edge.", "Some polarisation reaches 1 per μm at 4.23 eV, and at 4.75 eV all of them do, a spread of 0.52 eV. The first polarisation lies at 23° from c and the last at 22° from b, 82° apart.", "Up to 11 eV, the mean ε₂, smoothed by 0.1 eV, has peaks of 3.7 at 4.7 eV, 5.1 at 5.7 eV, 1.7 at 6.6 eV and 2.7 at 7.3 eV.", "The remaining notes are on the crystal's structure and ground state.", "Learned potentials relaxed some other structures of this formula and put them higher, and DFT didn't calculate them, so one may still be lower."]}, "run_times": {"this_property": ["HSE06 single point with band energies (40 atoms, 18 k-points, bands at 9 k-points): 19 s on 16 vCPUs (AMD EPYC).", "r²SCAN+rVV10 single point with independent-particle optics (40 atoms, 48 k-points, 153 bands, k·p interpolation between the k-points): 37 s on 16 vCPUs (Intel Xeon).", "r²SCAN+rVV10 single point with independent-particle optics (40 atoms, 48 k-points, 1 k-point for the optics, 54 empty bands): 15 s on 16 vCPUs (AMD EPYC).", "Together these used 19 vCPU-minutes."]}}